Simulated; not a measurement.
{"formula": "CaCuP", "space_group": "I4_1md", "property": "electric field gradients and quadrupole couplings", "method": {"name": "r²SCAN", "program": "dft", "known_error": "In our tests on 74 crystals, 83 quadrupole couplings of various elements lay typically 10% from the measured ones, and within 25% four times in five, though small ones can be far off."}, "notes": ["The gradients are for atoms at rest. Vzz is the tensor's principal value of largest size. A coupling is the size of eQVzz/h, for the isotope's tabulated quadrupole moment Q (Stone, IAEA, INDC(NDS)-0833, 2021)."], "caution": "Some of these results are doubtful; see the notes after them.", "values": {"sites": {"Ca": {"Vzz_1e21_V_per_m2": 0.82, "asymmetry": 0.85, "isotope": "43Ca", "quadrupole_coupling_size_MHz": 0.81, "highest_NQR_line_MHz": 0.16}, "Cu": {"Vzz_1e21_V_per_m2": 11.3, "asymmetry": 0.0, "Vzz_axis": "at right angles to c", "isotope": "63Cu", "quadrupole_coupling_size_MHz": 60.0, "highest_NQR_line_MHz": 30.0}, "P": {"Vzz_1e21_V_per_m2": -2.42, "asymmetry": 0.19}}}, "structure": {"cell": {"a": 4.009, "c": 13.776}, "sites": [["Ca", "4a", 0, 0, 0], ["Cu", "4a", 0, 0, 0.4162], ["P", "4a", 0, 0, 0.5841]], "relaxed_in": "r²SCAN", "starting_structure": "a calculated one from the Alexandria database"}, "ground_state": {"method": "r²SCAN", "program": "dft", "energy_above_hull_meV_per_atom": 60, "magnetic_order": "none"}, "notes_on_the_results": {"notes": ["Among the atoms of Cu, Vzz lies along 2 different directions.", "By Löwdin's projections, Cu's d orbitals hold 9.73 electrons, and dxy + dx²−y² − (dxz + dyz)/2 − dz² is −0.03, with z along the axis of Vzz. These counts move charge from anions to cations, so they compare only between sites with like neighbours, and to about 0.03 electron. A positive imbalance makes Vzz more positive, but uneven p orbitals, which aren't counted, often outweigh it.", "At Ca and P, a coarser mesh of k-points may change the gradient by up to a quarter, or by 0.04 × 10²¹ V/m² where it is small.", "Where the asymmetry is near 1, Vzz's sign and axis say little.", "The remaining notes are on the crystal's structure and ground state.", "The crystal lies 60 meV per atom above another structure of this formula, one from the Materials Project in space group P6_3/mmc."]}, "run_times": {"this_property": ["r²SCAN single point with electric field gradients (6 atoms, 3,888 k-points): 32 s on 16 vCPUs (Intel Xeon).", "r²SCAN single point with electric field gradients (6 atoms, 1,728 k-points): 44 s on 4 vCPUs (Intel Xeon).", "r²SCAN single point (6 atoms, 800 k-points): 31 s on 4 vCPUs (Intel Xeon).", "Together these used 14 vCPU-minutes."]}}